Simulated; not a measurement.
{"material": "amorphous Sn₄₈In₃₂W₂₀ oxide", "family": "amorphous oxide semiconductors", "design": {"base": "Sn", "second": "In", "second_percent": 32, "third": "W", "third_percent": 20, "fourth": null, "fourth_percent": 0}, "nominal_atomic_percent": {"In": 10.53, "O": 67.11, "Sn": 15.79, "W": 6.58}, "method": "One cell of this glass, which learned potentials quenched from the melt and DFT then relaxed. One cell's values scatter about the glass's. Springs kept the hot anions from pairing. So fast a quench leaves more disorder than a real glass has, and the composition may really crystallise or unmix. VASP then calculated the cells in r²SCAN+rVV10 at one k-point, without spin. A cell counts as relaxed if no force is over 0.15 eV/Å. A learned potential proposes how the ions follow a strain or a field, and directions in which it slides are pinned. That can leave one cell's modulus a fifth too high. The moduli are Voigt's averages, an upper bound. Neighbours are counted within 1.32 times the cation's usual distance to its three nearest anions, and their means are over the cations. The mean bond length averages each kind of bond's median. The formation energy is from the elements' crystals and molecules, whose runs had their own cutoff and k-meshes, with no correction. The electrons' responses are plain r²SCAN's. ε∞ is from our DFT code, by perturbation theory on a 3×3×3 mesh, with the cells as VASP had relaxed them. The ions' part of κ is VASP's, with Born charges from a finite field at one k-point. The spectrum is VASP's, of independent electrons on a 3×3×3 mesh, with the empty bands raised by HSE06's shift. Tauc's line is fitted where α is 30,000 to 200,000 per cm, and no gap is given where it ends well below the cells' lowest transitions. The index is at 633 nm, from our DFT code's ε∞, with that spectrum's dispersion.", "check_against_measurements": {"summary": "Against measurements on dense films and bulk glasses of oxides and oxynitrides, this method's mean error, and its root-mean-square error in a change, were: density 1% low and 5% (45 cases); Young's modulus 18% low and 21% (29 cases); index 1% high and 3% (34 cases); dielectric constant κ 3% low and 37% (76 cases); Tauc gap 13% low and 23% (31 cases, and 1 with no value). Over amorphous materials of all sorts, they were 1% high and 2% for 50 bond lengths, and 1% high and 13% for 53 coordination numbers. No formation energy or thermal conductivity was compared. Those cases had ε∞ from VASP's finite field at one k-point, so the index and κ with our DFT code's ε∞ haven't been compared with measurements.", "properties": {"density": {"bar": "met", "least_change_taken_as_resolved": "12%"}, "Young's modulus": {"bar": "missed, with an error in a change of 21% (23% among films), against a bar of 11% and 64% for predicting no change", "least_change_taken_as_resolved": "26%"}, "refractive index": {"bar": "missed, with an error in a change of 4.1% among films, against a bar of 3.5% and 19% for predicting no change", "least_change_taken_as_resolved": "7%"}, "dielectric constant κ": {"bar": "missed, with an error in a change of 37% (45% among films), against a bar of 15% and 90% for predicting no change", "least_change_taken_as_resolved": "57%"}, "mean bond length": {"bar": "missed, with an error in a change of 2.7% among films, against a bar of 2% and 22% for predicting no change", "least_change_taken_as_resolved": "4%"}, "mean coordination number": {"bar": "missed, with an error in a change of 13% (15% among films), against a bar of 10% and 69% for predicting no change", "least_change_taken_as_resolved": "17%"}}}, "atoms_in_the_cell": {"In": 10, "O": 68, "Sn": 16, "W": 7}, "density_g_per_cm3": 7.012, "youngs_modulus_gpa": 107.121, "mean_coordination": 5.879, "mean_bond_length_angstrom": 2.072, "formation_energy_ev_per_atom": -1.875, "static_dielectric_constant": 18.057, "refractive_index": 2.179, "tauc_gap_ev": 3.281, "bulk_modulus_gpa": 104.577, "shear_modulus_gpa": 40.293, "electronic_dielectric_constant": 4.512, "hse06_gap_between_levels_at_gamma_ev": 2.967, "failures": [], "structure_from_the_learned_potential": {"cubic_cell_side_angstrom": 10.892, "positions_angstrom": {"In": [[7.889, 2.366, 9.728], [1.107, 10.176, 10.812], [7.61, 4.088, 5.839], [5.181, 2.732, 7.452], [8.704, 7.004, 0.82], [7.529, 0.362, 6.97], [2.57, 8.757, 8.474], [0.313, 10.573, 7.004], [4.923, 8.031, 0.077], [9.694, 5.661, 3.668]], "O": [[7.755, 1.942, 5.614], [4.438, 9.793, 7.756], [8.688, 3.764, 4.006], [1.798, 6.938, 1.96], [1.985, 7.08, 7.197], [6.348, 4.721, 2.63], [8.699, 7.983, 9.951], [4.915, 4.563, 8.943], [3.367, 10.203, 3.864], [1.555, 1.329, 0.188], [3.975, 3.497, 0.481], [6.265, 1.207, 8.794], [3.728, 6.247, 0.316], [10.038, 9.905, 0.696], [9.834, 7.541, 2.556], [2.577, 4.166, 4.786], [7.004, 6.603, 7.688], [1.978, 5.606, 9.348], [7.163, 7.957, 2.122], [9.413, 3.661, 7.111], [2.673, 1.384, 5.294], [5.372, 0.936, 6.31], [1.602, 8.034, 10.43], [3.67, 1.606, 9.317], [1.149, 1.669, 7.393], [2.823, 7.269, 4.619], [0.058, 0.457, 3.638], [6.674, 3.73, 0.064], [10.006, 6.436, 7.889], [7.424, 0.148, 0.711], [5.713, 6.676, 4.148], [0.382, 6.164, 5.051], [6.043, 10.222, 3.36], [0.359, 2.767, 5.033], [2.138, 9.591, 6.381], [8.585, 10.136, 3.167], [0.058, 3.641, 9.599], [10.778, 6.085, 0.132], [5.569, 3.91, 5.579], [2.664, 2.206, 2.381], [10.495, 8.472, 6.301], [9.565, 0.288, 6.056], [6.38, 6.373, 10.885], [8.558, 5.964, 5.459], [3.823, 5.108, 2.763], [4.434, 0.691, 0.781], [5.156, 8.898, 5.43], [0.113, 4.164, 2.737], [4.452, 6.266, 6.478], [1.679, 4.41, 0.817], [0.867, 9.922, 8.814], [6.273, 9.387, 10.023], [3.273, 3.593, 7.19], [8.75, 4.8, 9.506], [9.091, 2.684, 0.583], [1.594, 9.936, 1.972], [8.751, 0.475, 8.974], [0.941, 4.404, 7.129], [3.478, 9.632, 10.265], [7.428, 9.118, 7.306], [0.933, 8.766, 4.064], [7.713, 8.309, 4.804], [8.701, 1.612, 2.82], [7.081, 3.536, 7.982], [8.891, 5.116, 1.651], [4.314, 7.401, 8.77], [6.333, 1.93, 2.443], [4.585, 8.269, 2.189]], "Sn": [[2.091, 4.118, 2.803], [3.941, 10.547, 5.808], [4.941, 10.803, 9.512], [8.676, 7.537, 6.684], [2.006, 0.685, 3.439], [3.451, 5.565, 8.065], [8.378, 9.861, 10.221], [7.748, 3.435, 2.088], [6.797, 5.199, 9.23], [2.756, 8.431, 2.932], [4.399, 5.25, 4.715], [5.559, 8.008, 7.223], [9.53, 1.777, 4.646], [10.509, 4.108, 0.666], [5.175, 4.982, 1.086], [10.408, 9.477, 2.708]], "W": [[1.705, 2.929, 6.29], [3.284, 1.887, 0.203], [1.216, 7.597, 5.598], [6.347, 8.274, 3.679], [10.259, 4.68, 8.249], [7.265, 0.37, 2.479], [1.751, 6.362, 0.172]]}}, "structure_relaxed_by_dft": {"cubic_cell_side_angstrom": 10.869, "positions_angstrom": {"In": [[7.907, 2.36, 9.715], [1.086, 10.18, 10.779], [7.604, 4.106, 5.831], [5.191, 2.728, 7.441], [8.649, 6.967, 0.805], [7.519, 0.37, 6.97], [2.563, 8.734, 8.457], [0.316, 10.576, 6.99], [4.916, 8.016, 0.074], [9.681, 5.65, 3.645]], "O": [[7.734, 1.957, 5.629], [4.422, 9.781, 7.744], [8.688, 3.764, 4.007], [1.776, 6.852, 1.982], [1.985, 7.053, 7.186], [6.357, 4.734, 2.633], [8.691, 7.966, 9.916], [4.923, 4.569, 8.941], [3.348, 10.164, 3.854], [1.493, 1.353, 0.21], [4.035, 3.472, 0.5], [6.245, 1.225, 8.806], [3.722, 6.224, 0.297], [10.003, 9.895, 0.684], [9.8, 7.524, 2.523], [2.581, 4.16, 4.782], [6.993, 6.585, 7.664], [1.947, 5.555, 9.314], [7.123, 7.973, 2.09], [9.417, 3.701, 7.087], [2.677, 1.383, 5.264], [5.365, 0.927, 6.302], [1.608, 8.008, 10.428], [3.628, 1.592, 9.319], [1.187, 1.657, 7.394], [2.823, 7.249, 4.617], [0.051, 0.474, 3.614], [6.691, 3.738, 0.063], [9.969, 6.43, 7.863], [7.381, 0.181, 0.682], [5.72, 6.675, 4.146], [0.388, 6.127, 5.036], [5.988, 10.226, 3.378], [0.337, 2.768, 5.065], [2.131, 9.574, 6.363], [8.54, 10.105, 3.121], [0.05, 3.57, 9.571], [10.766, 6.034, 0.11], [5.563, 3.908, 5.568], [2.648, 2.217, 2.382], [10.48, 8.455, 6.288], [9.538, 0.272, 6.029], [6.387, 6.376, 10.863], [8.531, 5.98, 5.417], [3.837, 5.114, 2.758], [4.364, 0.678, 0.815], [5.146, 8.875, 5.42], [0.124, 4.142, 2.729], [4.455, 6.26, 6.476], [1.705, 4.351, 0.789], [0.837, 9.872, 8.794], [6.254, 9.371, 9.985], [3.289, 3.58, 7.192], [8.768, 4.804, 9.51], [9.085, 2.642, 0.596], [1.587, 9.901, 1.95], [8.744, 0.469, 8.939], [0.973, 4.403, 7.117], [3.463, 9.616, 10.251], [7.415, 9.103, 7.3], [0.909, 8.725, 4.041], [7.713, 8.333, 4.789], [8.644, 1.606, 2.839], [7.089, 3.527, 7.97], [8.888, 5.089, 1.634], [4.307, 7.38, 8.766], [6.294, 1.943, 2.433], [4.563, 8.241, 2.177]], "Sn": [[2.098, 4.141, 2.795], [3.935, 10.524, 5.786], [4.913, 10.799, 9.498], [8.654, 7.53, 6.665], [2.002, 0.677, 3.42], [3.448, 5.539, 8.054], [8.346, 9.842, 10.202], [7.737, 3.429, 2.09], [6.812, 5.188, 9.21], [2.735, 8.388, 2.917], [4.398, 5.259, 4.71], [5.547, 7.994, 7.216], [9.498, 1.786, 4.648], [10.504, 4.059, 0.655], [5.189, 4.98, 1.084], [10.375, 9.458, 2.692]], "W": [[1.722, 2.924, 6.273], [3.239, 1.903, 0.237], [1.202, 7.576, 5.59], [6.332, 8.285, 3.672], [10.285, 4.686, 8.243], [7.215, 0.376, 2.467], [1.755, 6.329, 0.167]]}}, "run_times": ["r²SCAN response to a field in our DFT code, 4 runs (101 to 102 atoms): 31 to 38 s each on one H100."]}